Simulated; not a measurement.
{"formula": "C14H24LiP", "space_group": "P-1", "property": "electric field gradients and quadrupole couplings", "method": {"name": "r²SCAN+rVV10", "program": "dft", "known_error": "In our tests on 74 crystals, 83 quadrupole couplings of various elements lay typically 10% from the measured ones, and within 25% four times in five, though small ones can be far off."}, "notes": ["The gradients are for atoms at rest. Vzz is the tensor's principal value of largest size. A coupling is the size of eQVzz/h, for the isotope's tabulated quadrupole moment Q (Stone, IAEA, INDC(NDS)-0833, 2021). A site's number counts its element's sites in the structure's order.", "Our tests had no ²H. Where water or a CH₃, NH₃ or NH₄ group turns, a measured coupling is an average, and can be far smaller.", "The remaining notes are on the crystal's structure and ground state.", "In a crystal of molecules, the gap in r²SCAN+rVV10 was typically 35 to 45% narrower than by G₀W₀ in our tests."], "values": {"sites": {"Li": {"Vzz_1e21_V_per_m2": -0.28, "asymmetry": 0.02, "Vzz_axis": "towards a neighbouring C", "isotope": "7Li", "quadrupole_coupling_size_MHz": 0.268, "highest_NQR_line_MHz": 0.134}, "C1": {"Vzz_1e21_V_per_m2": 1.33, "asymmetry": 0.19}, "C2": {"Vzz_1e21_V_per_m2": 1.29, "asymmetry": 0.12}, "C3": {"Vzz_1e21_V_per_m2": 1.0, "asymmetry": 0.36}, "C4": {"Vzz_1e21_V_per_m2": 1.25, "asymmetry": 0.44}, "C5": {"Vzz_1e21_V_per_m2": 1.18, "asymmetry": 0.48}, "C6": {"Vzz_1e21_V_per_m2": 0.64, "asymmetry": 0.7}, "C7": {"Vzz_1e21_V_per_m2": 0.65, "asymmetry": 0.16}, "C8": {"Vzz_1e21_V_per_m2": 0.75, "asymmetry": 0.44}, "C9": {"Vzz_1e21_V_per_m2": 0.59, "asymmetry": 0.1}, "C10": {"Vzz_1e21_V_per_m2": -3.1, "asymmetry": 0.28}, "C11": {"Vzz_1e21_V_per_m2": 0.95, "asymmetry": 0.18}, "C12": {"Vzz_1e21_V_per_m2": 0.94, "asymmetry": 0.14}, "C13": {"Vzz_1e21_V_per_m2": 0.49, "asymmetry": 0.51}, "C14": {"Vzz_1e21_V_per_m2": 0.98, "asymmetry": 0.28}, "P": {"Vzz_1e21_V_per_m2": -3.66, "asymmetry": 0.15}, "H1": {"Vzz_1e21_V_per_m2": 2.76, "asymmetry": 0.04, "isotope": "2H", "quadrupole_coupling_size_MHz": 0.191, "highest_NQR_line_MHz": 0.145}, "H2": {"Vzz_1e21_V_per_m2": 3.04, "asymmetry": 0.07, "isotope": "2H", "quadrupole_coupling_size_MHz": 0.21, "highest_NQR_line_MHz": 0.161}, "H3": {"Vzz_1e21_V_per_m2": 2.79, "asymmetry": 0.03, "isotope": "2H", "quadrupole_coupling_size_MHz": 0.193, "highest_NQR_line_MHz": 0.146}, "H4": {"Vzz_1e21_V_per_m2": 2.82, "asymmetry": 0.03, "isotope": "2H", "quadrupole_coupling_size_MHz": 0.195, "highest_NQR_line_MHz": 0.148}, "H5": {"Vzz_1e21_V_per_m2": 3.03, "asymmetry": 0.07, "isotope": "2H", "quadrupole_coupling_size_MHz": 0.21, "highest_NQR_line_MHz": 0.161}, "H6": {"Vzz_1e21_V_per_m2": 3.03, "asymmetry": 0.07, "isotope": "2H", "quadrupole_coupling_size_MHz": 0.209, "highest_NQR_line_MHz": 0.161}, "H7": {"Vzz_1e21_V_per_m2": 2.74, "asymmetry": 0.03, "isotope": "2H", "quadrupole_coupling_size_MHz": 0.189, "highest_NQR_line_MHz": 0.143}, "H8": {"Vzz_1e21_V_per_m2": 2.83, "asymmetry": 0.03, "isotope": "2H", "quadrupole_coupling_size_MHz": 0.195, "highest_NQR_line_MHz": 0.148}, "H9": {"Vzz_1e21_V_per_m2": 3.02, "asymmetry": 0.07, "isotope": "2H", "quadrupole_coupling_size_MHz": 0.209, "highest_NQR_line_MHz": 0.161}, "H10": {"Vzz_1e21_V_per_m2": 2.73, "asymmetry": 0.03, "isotope": "2H", "quadrupole_coupling_size_MHz": 0.189, "highest_NQR_line_MHz": 0.143}, "H11": {"Vzz_1e21_V_per_m2": 2.76, "asymmetry": 0.02, "isotope": "2H", "quadrupole_coupling_size_MHz": 0.191, "highest_NQR_line_MHz": 0.144}, "H12": {"Vzz_1e21_V_per_m2": 2.78, "asymmetry": 0.04, "isotope": "2H", "quadrupole_coupling_size_MHz": 0.192, "highest_NQR_line_MHz": 0.146}, "H13": {"Vzz_1e21_V_per_m2": 2.78, "asymmetry": 0.02, "isotope": "2H", "quadrupole_coupling_size_MHz": 0.192, "highest_NQR_line_MHz": 0.145}, "H14": {"Vzz_1e21_V_per_m2": 2.79, "asymmetry": 0.03, "isotope": "2H", "quadrupole_coupling_size_MHz": 0.193, "highest_NQR_line_MHz": 0.146}, "H15": {"Vzz_1e21_V_per_m2": 2.83, "asymmetry": 0.02, "isotope": "2H", "quadrupole_coupling_size_MHz": 0.196, "highest_NQR_line_MHz": 0.148}, "H16": {"Vzz_1e21_V_per_m2": 2.93, "asymmetry": 0.11, "isotope": "2H", "quadrupole_coupling_size_MHz": 0.202, "highest_NQR_line_MHz": 0.158}, "H17": {"Vzz_1e21_V_per_m2": 2.8, "asymmetry": 0.02, "isotope": "2H", "quadrupole_coupling_size_MHz": 0.194, "highest_NQR_line_MHz": 0.147}, "H18": {"Vzz_1e21_V_per_m2": 2.68, "asymmetry": 0.03, "isotope": "2H", "quadrupole_coupling_size_MHz": 0.185, "highest_NQR_line_MHz": 0.141}, "H19": {"Vzz_1e21_V_per_m2": 2.85, "asymmetry": 0.03, "isotope": "2H", "quadrupole_coupling_size_MHz": 0.197, "highest_NQR_line_MHz": 0.149}, "H20": {"Vzz_1e21_V_per_m2": 2.8, "asymmetry": 0.03, "isotope": "2H", "quadrupole_coupling_size_MHz": 0.194, "highest_NQR_line_MHz": 0.147}, "H21": {"Vzz_1e21_V_per_m2": 2.93, "asymmetry": 0.11, "isotope": "2H", "quadrupole_coupling_size_MHz": 0.202, "highest_NQR_line_MHz": 0.157}, "H22": {"Vzz_1e21_V_per_m2": 2.81, "asymmetry": 0.03, "isotope": "2H", "quadrupole_coupling_size_MHz": 0.194, "highest_NQR_line_MHz": 0.147}, "H23": {"Vzz_1e21_V_per_m2": 2.77, "asymmetry": 0.02, "isotope": "2H", "quadrupole_coupling_size_MHz": 0.192, "highest_NQR_line_MHz": 0.145}, "H24": {"Vzz_1e21_V_per_m2": 2.9, "asymmetry": 0.03, "isotope": "2H", "quadrupole_coupling_size_MHz": 0.2, "highest_NQR_line_MHz": 0.152}}}, "structure": {"cell": {"a": 7.936, "b": 8.908, "c": 10.382, "alpha": 88.45, "beta": 76.86, "gamma": 70.97}, "sites": [["Li", "2i", 0.1152, 0.3853, 0.1316], ["C", "2i", 0.037, 0.3303, 0.3437], ["C", "2i", 0.0234, 0.7596, 0.7352], ["C", "2i", 0.0392, 0.202, 0.8651], ["C", "2i", 0.0545, 0.5077, 0.6683], ["C", "2i", 0.1519, 0.653, 0.7961], ["C", "2i", 0.171, 0.4951, 0.7569], ["C", "2i", 0.2454, 0.1485, 0.8032], ["C", "2i", 0.2801, 0.0744, 0.6644], ["C", "2i", 0.3053, 0.8669, 0.3024], ["C", "2i", 0.3386, 0.3577, 0.9678], ["C", "2i", 0.3418, 0.0212, 0.8892], ["C", "2i", 0.3828, 0.5738, 0.2898], ["C", "2i", 0.4501, 0.7097, 0.319], ["C", "2i", 0.4743, 0.6992, 0.4613], ["P", "2i", 0.3269, 0.3232, 0.8068], ["H", "2i", 0.0022, 0.9039, 0.1152], ["H", "2i", 0.0225, 0.1123, 0.2527], ["H", "2i", 0.0045, 0.2692, 0.959], ["H", "2i", 0.0405, 0.7258, 0.2006], ["H", "2i", 0.0371, 0.4105, 0.619], ["H", "2i", 0.1389, 0.2833, 0.4012], ["H", "2i", 0.1729, 0.8698, 0.3652], ["H", "2i", 0.2179, 0.1599, 0.5974], ["H", "2i", 0.2243, 0.6842, 0.8619], ["H", "2i", 0.2203, 0.979, 0.6721], ["H", "2i", 0.2589, 0.5815, 0.3653], ["H", "2i", 0.2924, 0.9202, 0.8876], ["H", "2i", 0.2902, 0.8788, 0.2002], ["H", "2i", 0.3095, 0.0661, 0.9917], ["H", "2i", 0.3344, 0.9706, 0.3324], ["H", "2i", 0.3621, 0.4716, 0.9731], ["H", "2i", 0.3504, 0.5819, 0.1926], ["H", "2i", 0.3462, 0.6983, 0.5282], ["H", "2i", 0.4257, 0.0215, 0.6199], ["H", "2i", 0.4177, 0.4095, 0.5273], ["H", "2i", 0.4539, 0.2646, 0.9935], ["H", "2i", 0.4903, 0.9772, 0.853], ["H", "2i", 0.4836, 0.4573, 0.294], ["H", "2i", 0.4928, 0.2006, 0.5067]], "relaxed_in": "r²SCAN+rVV10", "starting_structure": "a measured one from the Crystallography Open Database"}, "ground_state": {"method": "r²SCAN+rVV10", "program": "dft", "energy_above_hull_meV_per_atom": 101, "magnetic_order": "none"}, "run_times": {"this_property": ["r²SCAN+rVV10 single point with electric field gradients (80 atoms, 60 k-points): 36 s on 16 vCPUs (Intel Xeon)."]}}